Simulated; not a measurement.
{"formula": "La11V12O36", "space_group": "P1", "property": "effective masses", "method": {"name": "r²SCAN+U without spin–orbit coupling or phonons, as the bare bands' conductivity masses, averaged over each edge's carriers at 300 K", "program": "The DFT code and BoltzTraP2 26.3.1"}, "notes": ["A carrier's mass is the harmonic mean over directions.", "The distance to the next band is the least at one k-point, among the states within 0.1 eV of the edge.", "The moments are held in their order, which a real crystal may have lost at 300 K. Another order, even of nearly the same energy, can halve or double a heavy mass.", "Values are capped at 50 mₑ. A heavier mass is only rough, and the interpolation's noise can make it far too light.", "The calculated cell is nearly 12 copies of a smaller one. That folds the bands, so the next band can be the same one, brought from another wavevector.", "These masses can depend strongly on the U, and with the same U two codes differed by a quarter in one of our tests. Real carriers in such a crystal may hop as small polarons, which are left out.", "The remaining notes are on the crystal's structure and ground state.", "In our tests on oxides, the gap in r²SCAN with a U missed measured ones by 0.5 eV on average, and was about as often too wide as too narrow.", "r²SCAN+U can choose the wrong magnetic order, or give one to a crystal that really has none."], "caution": "Some of these results are doubtful; see the notes after them.", "values": {"electron_mass_mₑ": 5.2, "electron_masses_by_direction_mₑ": {"along a": 1.7, "along c": "over 50", "normal to the ac plane": "over 50"}, "electron_density_of_states_mass_mₑ": 5.3, "effective_density_of_conduction_states_at_300_K_per_cm3": 3e+20, "distance_to_the_next_conduction_band_of_its_spin_eV": 0.06, "hole_mass_mₑ": "over 50", "hole_masses_by_direction_mₑ": {"at 2° from c": "over 50", "at 2° from a": "over 50", "normal to the ac plane": "over 50"}, "hole_density_of_states_mass_mₑ": 10, "effective_density_of_valence_states_at_300_K_per_cm3": 8.3e+20, "distance_to_the_next_valence_band_of_its_spin_eV": 0.06}, "structure": {"cell": {"a": 7.846, "b": 9.544, "c": 10.988, "alpha": 73.77, "beta": 90.43, "gamma": 65.93}, "sites": [["La", "1a", 0, 0, 0], ["La", "1a", 0.0145, 0.987, 0.5165], ["La", "1a", 0.1577, 0.6688, 0.336], ["La", "1a", 0.3232, 0.3419, 0.6681], ["La", "1a", 0.3514, 0.328, 0.1791], ["La", "1a", 0.4929, 0.9961, 0.0047], ["La", "1a", 0.51, 0.99, 0.5182], ["La", "1a", 0.6641, 0.6681, 0.3332], ["La", "1a", 0.6892, 0.6513, 0.8475], ["La", "1a", 0.8295, 0.335, 0.6707], ["La", "1a", 0.8472, 0.321, 0.1816], ["V", "1a", 0.0867, 0.3301, 0.4233], ["V", "1a", 0.0962, 0.3304, 0.9228], ["V", "1a", 0.256, 0.9945, 0.2599], ["V", "1a", 0.2573, 0.9824, 0.7596], ["V", "1a", 0.4183, 0.6624, 0.5973], ["V", "1a", 0.42, 0.6592, 0.0887], ["V", "1a", 0.5842, 0.3316, 0.9248], ["V", "1a", 0.5874, 0.3286, 0.4277], ["V", "1a", 0.7536, 0.995, 0.2596], ["V", "1a", 0.7589, 0.9898, 0.7623], ["V", "1a", 0.9204, 0.6632, 0.5955], ["V", "1a", 0.9279, 0.6648, 0.0838], ["O", "1a", -0.0096, 1.0157, 0.2841], ["O", "1a", -0.0062, 0.5032, 0.7649], ["O", "1a", 0.1699, 0.1374, 0.0802], ["O", "1a", 0.1848, 0.6444, 0.5674], ["O", "1a", 0.1952, 0.1858, 0.3177], ["O", "1a", 0.1955, 0.6153, 0.1139], ["O", "1a", 0.1954, 0.1792, 0.8187], ["O", "1a", 0.2173, 0.1394, 0.5853], ["O", "1a", 0.2997, 0.8679, 0.9396], ["O", "1a", 0.3138, 0.8224, 0.6941], ["O", "1a", 0.307, 0.3794, 0.4168], ["O", "1a", 0.3236, 0.8033, 0.1999], ["O", "1a", 0.3271, 0.3271, 0.9432], ["O", "1a", 0.3359, 0.8526, 0.4391], ["O", "1a", 0.5182, 0.4656, 0.7455], ["O", "1a", 0.5201, 0.9722, 0.2356], ["O", "1a", 0.5281, 0.9492, 0.7743], ["O", "1a", 0.5433, 0.5142, 0.4899], ["O", "1a", 0.5404, 0.5081, 0.9932], ["O", "1a", 0.5535, 0.4679, 0.2502], ["O", "1a", 0.6225, 0.1874, 0.6056], ["O", "1a", 0.6265, 0.1469, 0.3626], ["O", "1a", 0.6522, 0.7025, 0.0847], ["O", "1a", 0.6605, 0.1349, 0.8689], ["O", "1a", 0.6553, 0.6827, 0.6154], ["O", "1a", 0.6684, 0.185, 0.1045], ["O", "1a", 0.8375, 0.8064, 0.4151], ["O", "1a", 0.8407, 0.858, 0.6487], ["O", "1a", 0.8563, 0.3085, 0.9092], ["O", "1a", 0.8687, 0.2772, 0.4351], ["O", "1a", 0.8703, 0.8027, 0.9258], ["O", "1a", 0.8814, 0.8416, 0.1567], ["O", "1a", 0.9596, 0.5215, 0.2591], ["O", "1a", 0.9797, 0.472, 0.0271], ["O", "1a", 0.9816, 0.04, 0.7484], ["O", "1a", 0.978, 0.4787, 0.5245]], "relaxed_in": "r²SCAN+U (U = 1 eV on V)", "starting_structure": "a calculated one from the Materials Project"}, "ground_state": {"method": "r²SCAN+U", "program": "dft", "energy_above_hull_meV_per_atom": 12, "magnetic_order": "antiferromagnetic"}, "notes_on_the_results": {"notes": ["Electrons: 1.73 mₑ along a, 1700 along c and 34000 normal to the ac plane, with a harmonic mean of 5.18. Their density-of-states mass, with all bands and valleys, is 5.25 mₑ. At the edge's own wavevector, the next band of its spin lies 0.13 eV higher. Among the states within 0.1 eV of the edge, that vertical distance falls to about 0.06 eV.", "Holes: 83 mₑ at 2° from c, 200 at 2° from a and 1200 normal to the ac plane, with a harmonic mean of 170. Their density-of-states mass, with all bands and valleys, is 10.3 mₑ. At the edge's own wavevector, the next band of its spin lies 0.09 eV lower. Among the states within 0.1 eV of the edge, that vertical distance falls to about 0.06 eV.", "The gap of these bands, 0.46 eV, is well under HSE06's, 1.58, but HSE06 can overstate the gaps of such compounds, so either may be the nearer.", "The real crystal may be a metal, without these band edges."], "on_the_method": {"known_error": "We have no test on magnets or on bands as narrow as its electrons' and holes', whose masses depend strongly on the functional and the U, and whose real carriers often hop as small polarons."}}, "run_times": {"this_property": ["r²SCAN+U single point with band energies, 7 runs (118 atoms, 30 k-points, spin-polarised): from 6.5 min (bands at 1 k-point) to 37 min (bands at 160 k-points) on 16 vCPUs (AMD EPYC), summing to 3.0 h.", "BoltzTraP2, band interpolation and Boltzmann transport (118 atoms, 38 bands, 108 irreducible k-points): 5 s on 4 vCPUs (AMD EPYC).", "Together these used 48 vCPU-hours."]}}